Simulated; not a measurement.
{"formula": "Tl3UGe2Se6", "space_group": "C2/m", "property": "magnetic ground state among collinear orders", "method": {"name": "r²SCAN+rVV10", "program": "dft", "known_error": "On compounds of Ce, Yb and the actinides in our tests, it told rightly whether a magnet has a net moment or is an antiferromagnet in 29 of 41, and gave moments to 30 of 43 that have no magnetic order. Its competing phases and elements may have used any of our builds. Put on one zero, their energies agreed within 0.13 meV per atom in nine of ten, but about one magnetic run in fifty ended in another state."}, "notes": ["The moments are spins alone, and a site's is that within a sphere whose radius is about 0.4 of its atom's shortest bond.", "A label such as Se1 counts that element's sites, in the structure's order.", "The values with spin–orbit coupling rest on a further run, with no atom moved and the spins started along c. All the others leave it out. A small change in an actinide's spin doesn't show that the coupling matters little.", "A partly filled 5f shell has several states in r²SCAN, and a calculation can end in one that is up to 0.1 eV per atom above the lowest, with another gap and another ranking of the magnetic orders.", "The moments on uranium are the spins alone, without the orbital moment, which opposes the spin and is usually as large or larger. The real moments on uranium, and their order, may be quite different, or they may vanish.", "r²SCAN puts the filled 5f levels of uranium too high and the empty ones too low, so the real gap may be much wider than r²SCAN's."], "caution": "Some of these results are doubtful; see the notes after them.", "structure": {"cell": {"a": 7.117, "b": 12.301, "c": 7.85, "beta": 107.43}, "sites": [["Tl", "2a", 0, 0, 0], ["Tl", "4g", 0, 0.3309, 0], ["U", "2d", 0, 0.5, 0.5], ["Ge", "4h", 0, 0.1675, 0.5], ["Se", "4i", 0.2429, 0, 0.7033], ["Se", "8j", 0.2284, 0.3367, 0.6981]], "relaxed_in": "r²SCAN+rVV10", "starting_structure": "a calculated one from the Alexandria database"}, "values": {"magnetic_order": "antiferromagnetic", "kind_of_order_is_decided_in_this_method": true, "net_moment_μB_per_formula_unit": 0.0, "site_moments_μB": {"U": [1.38, -1.38], "Se1": [0.05, -0.05], "Se2": [0.05, -0.05]}, "with_spin_orbit": {"sizes_of_spin_moments_μB": {"U": 1.24}}, "without_it_on_the_same_k_points": {"sizes_of_spin_moments_μB": {"U": 1.39}}, "list_of_orders": [{"order": "the ground state's order (spins opposed in none of the U–U pairs at 7.11 Å and all at 7.85 Å)", "energy_meV_per_magnetic_atom": -5.3}, {"order": "spins opposed in 2/3 of the U–U pairs at 7.11 Å and all at 7.85 Å", "energy_meV_per_magnetic_atom": -4.6}, {"order": "spins opposed in 2/3 of the U–U pairs at 7.11 Å and none at 7.85 Å", "energy_meV_per_magnetic_atom": -4.5}, {"order": "parallel spins", "energy_meV_per_magnetic_atom": 0}]}, "ground_state": {"method": "r²SCAN+rVV10", "program": "dft", "energy_above_hull_meV_per_atom": 29}, "notes_on_the_results": {"notes": ["By their coarse meshes of k-points, the list's energies can be several meV off.", "Spins are parallel out to 7.11 Å, and opposed in all of the U–U pairs at 7.85 Å and in all at 8.88 Å. The spins form alternating (001) layers, 7.5 Å apart. With its spins parallel, the net moment is 1.00 μB per formula unit, which counts the spin outside the spheres too.", "This is the lowest state found from seven collinear starts. The list's distances and energies, per U, are from rougher runs with fewer k-points, on the structure relaxed from parallel spins. With the full k-points, and relaxed only where that promised a gain, this state lies 5.3 meV per U below parallel spins. Relaxing this order promised next to no gain, so its structure is the one to which the parallel start relaxed. The list leaves out the state without moments, which lies at +682."]}}